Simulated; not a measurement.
{"property": "hyperfine couplings of a paramagnetic defect, as ESR and ENDOR would see them", "host": "monoclinic HfO₂", "formula": "HfO2", "defect": "La on a site of Hf next to an interstitial Li", "symbol": "La_Hf–Li_i", "charge": 2, "spin_S": "1", "method": "Every coupling is calculated by DFT, and not measured, in the plane-wave PAW program VASP 6.6.1 (a patched build), with the tensors as in Szász, Hornos, Marsman and Gali (Phys. Rev. B 88, 075202). Each is under its method's name: the screened hybrid HSE06; DD-PBE0, an unscreened hybrid with a share of 1/ε∞ = 0.22 of exact exchange (with ε∞ from r²SCAN in our DFT code); the meta-GGA r²SCAN; or the GGA PBEsol. With less exact exchange a trapped carrier tends to spread further. The cell has 144 sites, on r²SCAN's lattice from our DFT code, with the Γ point alone, a cutoff of 435 eV and the PAW files Hf_sv, La_GW, Li_sv_GW and O. The starting structure and the spin came from an earlier search over sites, shapes and spins, in r²SCAN and HSE06 in our DFT code. Further HSE06 relaxations in that program led to a lower state, which is the one used here. HSE06 relaxed it at that spin, aiming at forces under 0.05 eV/Å. Each method was then made self-consistent at that one structure and spin, from HSE06's orbitals. The contact term includes VASP's perturbative term for the core's polarisation at O, which VASP finds with a GGA's potential in every method. It leaves out the frozen core's polarisation at Hf and La. No quadrupole coupling is given for La and Hf, as the field gradient there depends too much on the PAW file or on spin–orbit coupling. No zero-field splitting is given, since this method can't give one for spins on heavier atoms or on separate anions. The calculation is scalar-relativistic, with no spin–orbit coupling, and so has no g shift and no orbital term. It has no vibrations either. Nuclear spins, moments and abundances are from EasySpin's table, after Stone (IAEA INDC(NDS)-0658 and 0650).", "lab_check": "For nuclei other than transition-metal guests' own, the method passed its check against 73 measured couplings of 45 centres: HSE06's median error in a coupling's size was 7%, with 65 within 30%. DD-PBE0's was 7%, r²SCAN's 10% and PBEsol's 19%. HSE06's median error in 16 measured quadrupole couplings' sizes was 8%, and 58 of 71 centres had the point group of their source's model. Signs weren't checked, and many of the measured values were read from abstracts or from others' tables. Another 8 measured centres have no finished calculation.", "known_error": "In tests in HSE06 on a few centres, the largest coupling of the atom with the most spin changed by up to 7% in a cell twice as large (5 centres, in SiC, AlN, Si₃N₄ and HfO₂), by up to 3% with a higher cutoff and finer grids (9 centres), and by under 1% when relaxed further (10). In the first two of those tests, weaker couplings changed by up to 11% and 6%. All of those were at the Γ point. For five more centres in smaller cells of InGaZnO₄, In₂O₃ and ZnO, three of them at a mean-value point, the higher cutoff and finer grids changed none by over 4%. In narrower gaps the spin reaches further, and the errors are larger: for Se⁺ in Si, in PBEsol, 512 sites on a mesh changed the nearest Si's coupling by about 20%, and a weaker one by over a factor of two. Each PAW file was tested on a few small radicals or free ions, against all-electron X2C in PySCF in the same functional, with the coupling's operator by our own code. Each isotope below has VASP's error in a for the worst test with s-like spin, and for the worst with pure p or d spin, whose a comes from polarisation alone, where there was such a test. Those errors are percentages of the all-electron HSE06 value, and a positive one lies on the side away from zero. With p or d spin, much of r²SCAN's and PBEsol's difference from HSE06 in a is this error in the core's treatment, so b and the atoms' spins compare the functionals more fairly. The field gradients weren't tested in that way. Quadrupole couplings of B, Zn, Ga, Ge and In may be somewhat off. Searching 61 defects again, with three times the random moves, found a lower state at 7 of their 183 stable charges (4%).", "definitions": "Couplings are for H = S·A·I, with the state's whole spin S, and include the sign of the isotope's magnetic moment. The isotropic part a is the contact term. The axial part b is half of the dipolar principal value of largest size, so an axial tensor has a + 2b along its axis and a − b across it. At g = 2, 28.0 MHz splits a line by 1 mT. Vzz is the electric field gradient's principal value of largest size, and η is |Vxx − Vyy|/|Vzz|. In the methods other than HSE06, b and Vzz are from the principal values whose axes lie nearest to HSE06's. An atom's spin is the net spin, in electrons, of all the space that is nearer to it than to any other atom, so a vacancy's is shared among its neighbours. The parts by angular momentum are those within its PAW sphere, which misses much of a diffuse orbital and can take in some of a neighbour's. Places are in Å from the defect's middle. They and the axes are in the Cartesian frame of the primitive cell below. A small v is a vacancy.", "notes": ["The quadrupole coupling of Li may be somewhat too large. "], "structure_in_HSE06": {"in_words": "One Li lies between the sites, with 4 O at 1.83 to 2.02 Å and 3 Hf at 2.58 to 2.75 Å. One La lies on a 7-fold site of Hf, with 7 O at 2.23 to 2.47 Å. Those two atoms are 3.76 Å apart.", "atoms_as_element_x_y_z_spin": ["Li -0.87 -1.44 -0.83 0.00", "La 0.87 1.44 0.83 0.01", "O -0.22 -0.35 -2.15 0.00", "O 0.26 -2.85 -1.12 0.00", "O -2.48 -2.36 -0.19 0.01", "O -1.17 0.25 0.22 0.35", "O -0.20 3.28 1.53 0.00", "O 0.22 2.26 -1.29 0.01", "O 1.94 -0.02 2.36 0.06", "O 2.24 -0.08 -0.49 0.00", "O 2.18 2.72 2.49 0.00", "O 2.64 2.75 -0.28 0.00", "O -0.08 -2.01 1.47 0.01", "O -2.06 -2.52 -2.80 0.00", "Hf -1.92 -1.13 1.50 -0.01", "Hf 1.58 -1.44 -1.94 0.00", "Hf -1.42 -4.07 -1.43 0.00", "O -3.14 0.19 -0.59 0.60", "Hf -1.48 1.26 -1.60 -0.01", "O 4.18 -0.22 3.07 0.81"]}, "spin_on_all_atoms_by_element": {"HSE06": {"Hf": -0.07, "La": 0.01, "Li": 0.0, "O": 2.06}, "DD-PBE0": {"Hf": -0.07, "La": 0.01, "Li": 0.0, "O": 2.06}, "r²SCAN": {"Hf": -0.08, "La": 0.02, "Li": 0.0, "O": 2.06}, "PBEsol": {"Hf": -0.06, "La": 0.02, "Li": 0.0, "O": 2.05}}, "isotopes": {"¹³⁹La": {"I": "7/2", "γ/2π_MHz/T": 6.061, "Q_barn": 0.2, "natural_abundance_percent": 99.91, "tests_on_radicals": {"with pure d spin": "none", "with s-like spin": {"all_electron_a_in_HSE06_MHz": 2920, "VASP's_error_percent": {"HSE06": -8, "r²SCAN": -11, "PBEsol": -17}}, "VASP's_error_in_b_in_HSE06_percent": -2}}, "⁷Li": {"I": "3/2", "γ/2π_MHz/T": 16.548, "Q_barn": -0.04, "natural_abundance_percent": 92.41, "tests_on_radicals": {"with s-like spin": {"all_electron_a_in_HSE06_MHz": 385, "VASP's_error_percent": {"HSE06": -5, "r²SCAN": -7, "PBEsol": -4}}}}, "¹⁷O": {"I": "5/2", "γ/2π_MHz/T": -5.774, "Q_barn": -0.0256, "natural_abundance_percent": 0.038, "tests_on_radicals": {"with s-like spin": {"all_electron_a_in_HSE06_MHz": -275, "VASP's_error_percent": {"HSE06": 3, "r²SCAN": 15, "PBEsol": 6}}, "with pure p spin": {"all_electron_a_in_HSE06_MHz": -58.8, "VASP's_error_percent": {"HSE06": 5, "r²SCAN": 69, "PBEsol": 19}}, "VASP's_error_in_b_in_HSE06_percent": 2}}, "¹⁷⁷Hf": {"I": "7/2", "γ/2π_MHz/T": 1.728, "Q_barn": 3.37, "natural_abundance_percent": 18.6, "tests_on_radicals": {"with pure d spin": "none", "with s-like spin": {"all_electron_a_in_HSE06_MHz": 511, "VASP's_error_percent": {"HSE06": 10, "r²SCAN": 10, "PBEsol": 12}}, "VASP's_error_in_b_in_HSE06_percent": -7}}}, "about_the_shells": "No symmetry was imposed on the runs. The approximate point group has those of the crystal's operations that keep the nearby atoms within 0.07 Å (0.2 Å in a flexible network, if its bonds match), and the main spins and their couplings within 15%, in HSE06 or on a mesh if one was run. Spins and tensors are averaged over it, since the supercell and its k-point often have less symmetry than the defect. Where they split like nuclei by more than that, the group found is too low. A shell is the nuclei of one element that lie about as far from the defect's middle and whose principal values match within about 5% of the largest, by symmetry or by chance. Its values are their mean, and its place, neighbours and axis are those of one of them. Only the defect's own atoms, those with the most spin and the most strongly coupled are given, and none that lies nearly as close to the defect's image in the next cell. The values are for one frozen structure, whose spin can be gathered on fewer atoms than ESR finds. A real centre that hops or tunnels between like distortions shows their average, and one on another of the host's sites may differ.", "approximate_point_group": "C1", "shells": [{"nucleus": "¹³⁹La", "count": 1, "role": "the defect's own", "place_Å": "0.87 1.44 0.83", "from_the_nearest_atom_with_the_most_spin_Å": 4.32, "neighbours": "7 O at 2.23 to 2.47 Å", "spin_on_each_atom": {"HSE06": 0.014, "DD-PBE0": 0.015, "r²SCAN": 0.017, "PBEsol": 0.021}, "spin_in_its_sphere_in_HSE06": {"s": 0.002, "p": 0.01, "d": 0.001, "f": 0.002}, "isotropic_a_MHz": {"HSE06": 37.3, "DD-PBE0": 37.5, "r²SCAN": 44.4, "PBEsol": 29.4}, "axial_b_MHz": {"HSE06": 8.46, "DD-PBE0": 8.56, "r²SCAN": 9.06, "PBEsol": 10.1}, "principal_values_in_HSE06_MHz": [54.2, 32.8, 24.9], "axis_of_b_in_HSE06": "0.77 0.55 0.33"}, {"nucleus": "⁷Li", "count": 1, "role": "the defect's own", "place_Å": "-0.87 -1.44 -0.83", "from_the_nearest_atom_with_the_most_spin_Å": 6.5, "neighbours": "4 O at 1.83 to 2.02 Å and 3 Hf at 2.58 to 2.75 Å", "spin_on_each_atom": {"HSE06": -0.004, "DD-PBE0": -0.004, "r²SCAN": -0.003, "PBEsol": -0.003}, "isotropic_a_MHz": {"HSE06": -0.74, "DD-PBE0": -0.72, "PBEsol": -0.63}, "axial_b_MHz": {"HSE06": 0.69, "DD-PBE0": 0.69, "r²SCAN": 0.67, "PBEsol": 0.64}, "principal_values_in_HSE06_MHz": [-1.79, -1.07, 0.64], "axis_of_b_in_HSE06": "-0.42 0.82 0.39", "quadrupole_coupling_eQVzz/h_MHz": {"HSE06": -0.25, "DD-PBE0": -0.25, "r²SCAN": -0.25, "PBEsol": -0.24}, "η_in_HSE06": 0.78}, {"nucleus": "¹⁷O", "count": 1, "role": "the one with the most spin in HSE06", "place_Å": "4.18 -0.22 3.07", "neighbours": "3 Hf at 2.13 to 2.28 Å and 1 O at 2.36 Å", "spin_on_each_atom": {"HSE06": 0.809, "DD-PBE0": 0.791, "r²SCAN": 0.685, "PBEsol": 0.508}, "spin_in_its_sphere_in_HSE06": {"s": 0.012, "p": 0.649}, "isotropic_a_MHz": {"HSE06": -22.9, "DD-PBE0": -21.4, "r²SCAN": -41.5, "PBEsol": -9.79}, "core's_part_of_a_in_HSE06_MHz": 51.7, "axial_b_MHz": {"HSE06": -60.9, "DD-PBE0": -59.7, "r²SCAN": -52.4, "PBEsol": -37.6}, "principal_values_in_HSE06_MHz": [-145, 38.1, 37.9], "axis_of_b_in_HSE06": "0.67 0.65 -0.35", "quadrupole_coupling_eQVzz/h_MHz": {"HSE06": -14.2, "DD-PBE0": -13.9, "r²SCAN": -11.8, "PBEsol": -7.89}, "η_in_HSE06": 0.18}, {"nucleus": "¹⁷O", "count": 1, "place_Å": "-3.14 0.19 -0.59", "from_the_nearest_atom_with_the_most_spin_Å": 8.19, "neighbours": "1 O at 2.13 Å and 4 Hf at 2.18 to 2.75 Å", "spin_on_each_atom": {"HSE06": 0.6, "DD-PBE0": 0.591, "r²SCAN": 0.557, "PBEsol": 0.493}, "spin_in_its_sphere_in_HSE06": {"s": 0.013, "p": 0.511}, "isotropic_a_MHz": {"HSE06": -34.8, "DD-PBE0": -33.0, "r²SCAN": -49.4, "PBEsol": -23.4}, "core's_part_of_a_in_HSE06_MHz": 41.9, "axial_b_MHz": {"HSE06": -48.7, "DD-PBE0": -48.1, "r²SCAN": -45.5, "PBEsol": -39.2}, "principal_values_in_HSE06_MHz": [-132, 14.2, 13.6], "axis_of_b_in_HSE06": "0.86 -0.18 0.48", "quadrupole_coupling_eQVzz/h_MHz": {"HSE06": -9.46, "DD-PBE0": -9.3, "r²SCAN": -8.48, "PBEsol": -7.04}, "η_in_HSE06": 0.11}, {"nucleus": "¹⁷O", "count": 1, "place_Å": "-1.17 0.25 0.22", "from_the_nearest_atom_with_the_most_spin_Å": 6.08, "neighbours": "1 Li at 2.02 Å, 2 Hf at 2.03 to 2.10 Å, 1 O at 2.13 Å and 1 La at 2.44 Å", "spin_on_each_atom": {"HSE06": 0.351, "DD-PBE0": 0.352, "r²SCAN": 0.348, "PBEsol": 0.339}, "spin_in_its_sphere_in_HSE06": {"s": 0.009, "p": 0.305}, "isotropic_a_MHz": {"HSE06": -28.5, "DD-PBE0": -27.1, "r²SCAN": -35.0, "PBEsol": -18.7}, "core's_part_of_a_in_HSE06_MHz": 25.3, "axial_b_MHz": {"HSE06": -29.6, "DD-PBE0": -29.7, "r²SCAN": -29.3, "PBEsol": -27.3}, "principal_values_in_HSE06_MHz": [-87.8, 1.44, 0.82], "axis_of_b_in_HSE06": "0.95 0.04 0.30", "quadrupole_coupling_eQVzz/h_MHz": {"HSE06": -5.25, "DD-PBE0": -5.26, "r²SCAN": -5.02, "PBEsol": -4.73}, "η_in_HSE06": 0.34}, {"nucleus": "¹⁷O", "count": 1, "place_Å": "1.94 -0.02 2.36", "from_the_nearest_atom_with_the_most_spin_Å": 2.36, "neighbours": "3 Hf at 2.12 to 2.16 Å, 1 O at 2.36 Å and 1 La at 2.37 Å", "spin_on_each_atom": {"HSE06": 0.056, "DD-PBE0": 0.059, "r²SCAN": 0.07, "PBEsol": 0.069}, "spin_in_its_sphere_in_HSE06": {"s": 0.001, "p": 0.052}, "isotropic_a_MHz": {"HSE06": -3.67, "DD-PBE0": -3.5, "r²SCAN": -5.02, "PBEsol": -2.09}, "core's_part_of_a_in_HSE06_MHz": 4.33, "axial_b_MHz": {"HSE06": -5.3, "DD-PBE0": -5.56, "r²SCAN": -6.31, "PBEsol": -5.75}, "principal_values_in_HSE06_MHz": [-14.3, 1.67, 1.61], "axis_of_b_in_HSE06": "0.72 -0.38 0.57", "quadrupole_coupling_eQVzz/h_MHz": {"HSE06": 0.65, "DD-PBE0": 0.62, "r²SCAN": 0.6, "PBEsol": 0.62}, "η_in_HSE06": 0.92}, {"nucleus": "¹⁷⁷Hf", "count": 1, "place_Å": "-1.48 1.26 -1.60", "from_the_nearest_atom_with_the_most_spin_Å": 7.48, "neighbours": "7 O at 1.99 to 2.26 Å", "spin_on_each_atom": {"HSE06": -0.013, "DD-PBE0": -0.013, "r²SCAN": -0.012, "PBEsol": -0.009}, "spin_in_its_sphere_in_HSE06": {"s": -0.001, "p": -0.001, "d": -0.013}, "isotropic_a_MHz": {"HSE06": -10.1, "DD-PBE0": -9.69, "r²SCAN": -8.85, "PBEsol": -7.02}, "axial_b_MHz": {"HSE06": -0.39, "DD-PBE0": -0.38, "r²SCAN": -0.36, "PBEsol": -0.29}, "principal_values_in_HSE06_MHz": [-10.9, -9.93, -9.48], "axis_of_b_in_HSE06": "0.31 0.71 -0.63"}, {"nucleus": "¹⁷O", "count": 1, "place_Å": "4.53 -2.84 4.09", "from_the_nearest_atom_with_the_most_spin_Å": 2.84, "neighbours": "3 Hf at 2.03 to 2.16 Å", "spin_on_each_atom": {"HSE06": 0.036, "DD-PBE0": 0.039, "r²SCAN": 0.05, "PBEsol": 0.056}, "spin_in_its_sphere_in_HSE06": {"s": 0.001, "p": 0.033}, "isotropic_a_MHz": {"HSE06": -3.23, "DD-PBE0": -3.12, "r²SCAN": -4.35, "PBEsol": -2.08}, "core's_part_of_a_in_HSE06_MHz": 2.71, "axial_b_MHz": {"HSE06": -3.28, "DD-PBE0": -3.46, "r²SCAN": -4.22, "PBEsol": -4.43}, "principal_values_in_HSE06_MHz": [-9.78, 0.14, -0.04], "axis_of_b_in_HSE06": "-0.41 0.91 -0.01", "quadrupole_coupling_eQVzz/h_MHz": {"HSE06": -1.12, "DD-PBE0": -1.13, "r²SCAN": -1.16, "PBEsol": -1.04}, "η_in_HSE06": 0.66}], "agreement_between_methods": {"about": "Each is against HSE06. The overlap is 1 − Σ|s − s′|/Σ(|s| + |s′|) over all atoms, and is 1 where their spins are the same. The counts and the mean are over the shells above that have a principal value of 5 MHz or more in HSE06, and the mean is of the changes' sizes, in the principal value whose axis lies nearest to that of HSE06's largest. DD-PBE0 has nearly HSE06's share of exact exchange in this host, so their agreement is little test.", "DD-PBE0": {"overlap_of_the_atoms'_spins": 0.99, "shells_with_the_same_sign_of_a": "7 of 7", "same_strongest_shell": true, "mean_change_in_the_largest_principal_value_percent": 2}, "r²SCAN": {"overlap_of_the_atoms'_spins": 0.92, "shells_with_the_same_sign_of_a": "7 of 7", "same_strongest_shell": true, "mean_change_in_the_largest_principal_value_percent": 14}, "PBEsol": {"overlap_of_the_atoms'_spins": 0.8, "shells_with_the_same_sign_of_a": "7 of 7", "same_strongest_shell": false, "mean_change_in_the_largest_principal_value_percent": 19}}, "host_crystal": {"space_group": "P2_1/c", "primitive_cell_Å": ["5.1136 0.0000 -0.0068", "0.0000 5.1816 0.0000", "-0.8647 0.0000 5.2237"], "supercell_matrix": [[-1, 2, -1], [1, 2, 1], [2, -1, -1]], "nearest_image_Å": 12.4}, "run_times": ["a rough start in PBEsol or PBEsol+U, an HSE06 relaxation, and the couplings in HSE06 and then in the three other methods, in VASP (145 atoms): 8,131 s on 16 vCPUs (Intel Xeon)."]}